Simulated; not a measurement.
{"formula": "Cu3Au", "space_group": "Pm-3m", "property": "relaxed structure and ground state", "method": {"name": "HSEsol", "program": "dft", "in_general": "The crystal is relaxed with density functional theory in a plane-wave PAW code, using HSEsol, a hybrid of PBEsol with a quarter of exact exchange at short range, with spin. DFT starts from a learned potential's guess (PET-MAD or PET-OMat) where that lies near the starting structure, and from the starting structure too where the guess goes far. A few collinear magnetic orders are tried wherever a moment survives, and the relaxation keeps the starting symmetry unless such an order lowers it. All this is at 0 K, for perfectly ordered crystals, without zero-point energy, spin–orbit coupling, a Hubbard U or long-range dispersion forces. Here r²SCAN relaxes each crystal first and searches its magnetic orders. HSEsol then relaxes it again on a coarser k-mesh, and its energy is corrected to the usual mesh by the change that r²SCAN shows between the two. In HSE06, where we tested it, that leaves an error of about 2 meV per atom in an insulator, and up to 20 in a metal. Where both functionals give a crystal no moments and a gap of over 0.15 eV, and r²SCAN shows that the coarser mesh displaces its structure, that is corrected in the same way.", "caveats": ["HSEsol keeps HSE06's screening length, which HSE06's authors chose partly by its agreement with 13 solids' measured band gaps.", "It also exists as a random alloy. This is the ordered form, which has the same cubic axes."]}, "notes": ["HSEsol began from r²SCAN's result, and ran on a coarser k-mesh. Its energy is corrected to the usual mesh by the change that r²SCAN shows between the two, which in a metal leaves it uncertain by 5 to 20 meV per atom."], "values": {"volume_Å3_per_atom": 12.9, "density_g_per_cm3": 12.48, "formation_energy_eV_per_atom": -0.07, "band_gap_eV": 0.0, "magnetic_order": "none"}, "structure": {"cell": {"a": 3.723}, "sites": [["Cu", "3c", 0, 0.5, 0.5], ["Au", "1a", 0, 0, 0]], "relaxed_in": "HSEsol", "starting_structure": "a measured one from the Crystallography Open Database", "before_relaxation": {"space_group": "Pm-3m", "cell": {"a": 3.74}, "sites": [["Cu", "3c", 0, 0.5, 0.5], ["Au", "1a", 0, 0, 0]]}}, "measured": ["Measured at an unlisted temperature: a = 3.740 Å (Crystal Structures, page 89, 1973; COD 9013496). The relaxed volume is 1.4% smaller."], "notes_on_the_results": {"notes": ["Relaxed Cu₃Au: space group Pm-3m, 4 atoms in the primitive cell, 12.90 Å³ per atom, 12.48 g/cm³", "Neighbours: Cu has 8 Cu at 2.63 Å and 4 Au at 2.63 Å [cuboctahedron]. Au has 12 Cu at 2.63 Å [cuboctahedron]. The shortest Au–Au distance is 3.72 Å.", "Formation energy: −0.070 eV per atom, from fcc Cu (space group Fm-3m) and fcc Au (space group Fm-3m).", "Magnetism: no moments. No lower state with moments came from a search in r²SCAN.", "r²SCAN had relaxed the crystal to 13.02 Å³ per atom.", "Band gap (HSEsol): none, so it is a metal."]}, "run_times": {"this_calculation": ["r²SCAN single point, 6 runs (4 atoms): from 4 s (686 k-points, light settings) to 7 s (4,394 k-points) on 4 vCPUs (AMD EPYC), summing to 31 s.", "r²SCAN relaxation, 2 runs (4 atoms): 6 s (686 k-points, 5 steps) and 12 s (4,394 k-points, 4 steps) on 4 vCPUs (AMD EPYC).", "HSEsol relaxation (4 atoms, 500 k-points, 4 steps): 2.4 min on 16 vCPUs (Intel Xeon).", "Together these used 42 vCPU-minutes."]}}